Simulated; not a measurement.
{"formula": "Rb2HgO", "space_group": "Cm", "property": "refractive index and optical absorption", "method": {"name": "r²SCAN+rVV10 by independent particles, moved to HSE06's gap, without excitons, local fields, phonons or spin–orbit coupling", "program": "dft", "known_error": "In our tests on 54 crystals with direct gaps over 1.2 eV, it missed the refractive index measured below the gap by 3% on average, while Abbe numbers were about a quarter too high, and absorption near the edge was often only half the measured."}, "notes": ["If p, d or f levels of Hg form a band edge, spin–orbit coupling mixes them, which can brighten a weak or forbidden transition, though not one that parity forbids.", "The onsets share the error of HSE06's gap. In our tests on 150 semiconductors to which it gave 1 to 4 eV, HSE06 missed the measured gap by 0.3 eV on average, and was up to about 1 eV too narrow in ionic ones.", "Coordinates of k are in the reciprocal axes of the conventional cell.", "The remaining notes are on the crystal's structure and ground state.", "Without spin–orbit coupling, a narrow gap in r²SCAN+rVV10 of a compound of Sb, Te, Hg or Tl can be too wide as well as too narrow."], "structure": {"cell": {"a": 9.682, "b": 3.952, "c": 6.766, "beta": 104.75}, "sites": [["Rb", "2a", 0, 0, 0], ["Rb", "2a", 0.3129, 0, 0.3317], ["Hg", "2a", 0.6507, 0, 0.6277], ["O", "2a", 0.6019, 0, 0.2837]], "relaxed_in": "r²SCAN+rVV10", "starting_structure": "a calculated one from the Alexandria database"}, "values": {"refractive_index_at_long_wavelengths": 2.15, "electronic_permittivity": 4.63, "refractive_index_at_589_nm": 2.22, "refractive_index_at_589_nm_by_polarisation": {"along b": 1.62, "at 28° from a": 2.3, "at 43° from c": 2.73}, "birefringence_at_long_wavelengths": 0.251, "birefringence_at_589_nm": 1.114, "abbe_number": null, "onset_of_direct_absorption_at_1_per_μm_eV": 1.78, "onset_above_band_gap_eV": 0.31, "onset_of_direct_absorption_at_10_per_μm_eV": 1.87, "direct_absorption_at_589_nm_per_μm": 21, "efficiency_of_an_ideal_solar_cell_0.5_μm_thick_by_direct_absorption_percent": 21.5}, "ground_state": {"method": "r²SCAN+rVV10", "program": "dft", "energy_above_hull_meV_per_atom": 75, "magnetic_order": "none"}, "notes_on_the_results": {"notes": ["Every transition is moved up by 0.42 eV, which makes the least direct gap 1.78 eV, as in HSE06. The band gap in HSE06 is 1.47 eV, and without phonons nothing is absorbed between the two.", "The transition across r²SCAN+rVV10's least direct gap, at the zone-boundary point k = (0.5, 0.5, −0.5), is weak: its Kane energy 2|p|²/m is 0.76 eV, as a mean over polarisations. The first transition at that point whose mean Kane energy is 1 eV or more lies 2.68 eV higher. But absorption is strong just above that gap, so the transition across the least direct gap doesn't describe the edge.", "The polarisations' onsets lie close together: their spread, from where one reaches 1 per μm to where all do, is 0.07 eV.", "Up to 9 eV, the mean ε₂, smoothed by 0.1 eV, has peaks of 5.0 at 2.0 eV, 3.2 at 3.0 eV, 3.7 at 4.9 eV and 3.4 at 5.5 eV.", "Light of 589 nm lies above the direct gap, so the index there is the real part of a complex one, which we haven't tested and which can change fast with the wavelength. The mean index doesn't rise from 656 nm to 486, where it is 3.20 and 2.01, so it has no Abbe number.", "The mean indices, the absorption, its onsets and the efficiency are from n and k averaged over the three principal polarisations, whose permittivities are the eigenvalues of the complex tensor. The electronic permittivity is the mean of those eigenvalues in the static limit, and so needn't be the mean index squared. At 589 nm the three polarisations have indices of 1.62, 2.44 and 2.61, and coefficients 4πk/λ of 43, 13 and 6.2 per μm. The principal polarisations aren't all linear here, so their indices differ from those of linear ones, which give the birefringence. Where the polarisations differ much, a real film or powder can be far from their mean, depending on its grains' size and orientation. Strong transitions at lower photon energies push at least one polarisation's ε₁ near or below zero there. Local fields and those transitions' lifetimes would move and weaken that resonance, so the values at this wavelength are only rough.", "Sunlight (AM1.5G) offers 30.1 mA/cm² above the band gap of 1.47 eV, of which a film 500 nm thick on a mirror, with no reflection at its front, absorbs 20.1 by direct transitions. With only the radiative loss of a perfect absorber with that gap, a film's efficiency would be 21.5%. With so indirect a gap a real film also absorbs with a phonon's help, as silicon does, and could be far more efficient."]}, "run_times": {"this_property": ["HSE06 single point with band energies (4 atoms, 147 k-points, bands at 6 k-points): 21 s on 16 vCPUs (Intel Xeon).", "r²SCAN+rVV10 single point with independent-particle optics (4 atoms, 144 k-points, 36-point k-mesh for the optics, 45 bands, k·p interpolation between the k-points): 31 s on 4 vCPUs (Intel Xeon).", "r²SCAN+rVV10 single point with independent-particle optics (4 atoms, 144 k-points, 1 k-point for the optics, 8 empty bands): 30 s on 4 vCPUs (Intel Xeon).", "Together these used 9.7 vCPU-minutes."]}}